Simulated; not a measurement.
{"formula": "Pu2Pd2In", "space_group": "P4/mbm", "property": "relaxed structure and formation energy", "method": {"name": "r²SCAN", "program": "dft", "known_error": "On compounds of Pa to Cm in our tests, with or without rVV10, it missed over 50 measured formation enthalpies by 0.07 to 0.08 eV per atom and 147 volumes by 2.2% on average."}, "notes": ["A learned potential took the relaxation's first steps, and DFT finished it. No distortion of lower symmetry was looked for, except any that an order of spins or orbitals brings, so the crystal may be unstable against one.", "The values with spin–orbit coupling rest on a further run, with no atom moved and the spins started along c. All the others leave it out. With Pa to Cm we haven't tested the coupling's effect on the formation energy, which can differ much between functionals.", "The hull is built from a list of measured and predicted phases of these elements, in the same method. Most of those were relaxed by a learned potential and then loosely by DFT, which in a few left the potential's cell as it was.", "In our tests the cohesive energies of 22 transition metals missed by 0.4 eV per atom on average, and a compound carries its elements' errors in proportion.", "In our tests the cohesive energies of Th to Cm missed by up to 1 eV per atom.", "The density takes Pu's mass number as 244.", "The states at the Fermi level are averaged over about 0.1 eV.", "Our list of phases has no other structure of this formula, so none was compared.", "A partly filled 5f shell has several states in r²SCAN, and a calculation can end in one that is up to 0.1 eV per atom above the lowest, with another gap and another ranking of the magnetic orders. In our tests, r²SCAN's volumes for metals with moments on plutonium ran from 6% too small to 10% too large.", "The moments on plutonium are the spins alone, without the orbital moment, which opposes the spin and is usually as large or larger. The real moments on plutonium, and their order, may be quite different, and in many such metals they vanish. With five 5f electrons plutonium's real moment is about 1 μB at most, and with six it is zero, so a larger spin here doesn't mean a larger real moment.", "Plutonium has no stable isotope, so this crystal is radioactive.", "DFT can miss strong correlation in the 5f bands of plutonium, so the real states at the Fermi level may be quite different.", "r²SCAN can give a metal moments that are too large, or that the real one lacks, and can choose the wrong order."], "caution": "Some of these results are doubtful; see the notes after them.", "structure": {"cell": {"a": 7.675, "c": 3.89}, "sites": [["Pu", "4g", 0.1769, 0.6769, 0], ["Pd", "4h", 0.372, 0.872, 0.5], ["In", "2b", 0, 0, 0.5]], "relaxed_in": "r²SCAN", "before_relaxation": {"source": "a calculated one from the Materials Project", "space_group": "P4/mbm", "cell": {"a": 7.684, "c": 3.87}, "sites": [["Pu", "4g", 0.1767, 0.6767, 0], ["Pd", "4h", 0.3728, 0.8728, 0.5], ["In", "2b", 0, 0, 0.5]]}}, "values": {"formation_energy_eV_per_atom": -0.686, "energy_above_hull_meV_per_atom": 0, "cohesive_energy_eV_per_atom": 4.1, "band_gap_eV": 0.0, "states_at_fermi_level_per_eV_per_atom": 1.07, "unenhanced_sommerfeld_coefficient_mJ_per_K2_per_mol_of_atoms": 2.51, "density_g_per_cm3": 11.82, "volume_Å3_per_atom": 22.92, "magnetic_order": "antiferromagnetic", "kind_of_order_is_decided_in_this_method": true, "net_moment_μB_per_formula_unit": 0.0, "formation_energy_with_spin_orbit_eV_per_atom": -0.669, "band_gap_with_spin_orbit_eV": 0.0, "states_at_fermi_level_with_spin_orbit_per_eV_per_atom": 1.09, "dimensions_of_bonding": 3, "is_polar": false, "nearest_neighbours_Å": {"Pd–Pd": 2.78, "Pu–Pd": 2.88, "Pd–In": 3.02}, "neighbours": {"Pu": "6 Pd (2 at 2.88 and 4 at 3.07 Å) and 4 In at 3.43 Å", "Pd": "1 Pd at 2.78 Å, 6 Pu (2 at 2.88 and 4 at 3.07 Å) and 2 In at 3.02 Å", "In": "4 Pd at 3.02 Å and 8 Pu at 3.43 Å"}, "shortest_distances_of_other_pairs_Å": {"Pu–Pu": 3.84, "In–In": 3.89}, "lowest_mixture_of_other_formulas": [{"formula": "PuPdIn", "space_group": "P-62m", "share_of_atoms": 0.6, "formation_energy_eV_per_atom": -0.691, "structure_is_by_analogy": true}, {"formula": "PuPd", "space_group": "Pnma", "share_of_atoms": 0.4, "formation_energy_eV_per_atom": -0.612}], "energy_above_that_mixture_meV_per_atom": -26}, "notes_on_the_results": {"notes": ["The formation energy is relative to distorted δ-Pu (not its usual form, antiferromagnetic in r²SCAN, unlike the real metal), fcc Pd (ferromagnetic in r²SCAN, unlike the real metal; the moments lower it by about 10 meV per atom) and tetragonal In.", "The relaxed crystal is itself among the listed phases, one from the Materials Project, and the Materials Project or the COD lists a sample in its space group.", "In its magnetic order, a distortion strains the crystal by up to 0.2% and shifts atoms by up to 0.03 Å, which is averaged out in the structure that is given."]}, "run_times": {"relaxation_and_ground_state": ["r²SCAN single point, 5 runs (10 atoms, spin-polarised): from 47 s (54 k-points) to 3.1 min (192 k-points, light settings) on 4 vCPUs (AMD EPYC), summing to 11 min.", "r²SCAN single point, 10 runs (spin-polarised): from 28 s to 2.8 min (both of those: 20 atoms, 96 k-points, light settings) on 16 vCPUs (AMD EPYC), summing to 13 min.", "r²SCAN relaxation, 2 runs (spin-polarised, 6 steps): 96 s (10 atoms, 160 k-points) and 4.4 min (20 atoms, 5×5×5 k-mesh) on 16 vCPUs (AMD EPYC).", "r²SCAN single point with band energies (20 atoms, 200 k-points, bands at 91 k-points, spin-polarised): 3.0 min on 16 vCPUs (AMD EPYC).", "r²SCAN single point with density of states (20 atoms, 54 k-points, 432-point k-mesh for the density of states, spin-polarised): 73 s on 16 vCPUs (AMD EPYC).", "r²SCAN+SOC single point with density of states, with its SCF unconverged (20 atoms, 54 k-points, 432-point k-mesh for the density of states): 34 min on 16 vCPUs (AMD EPYC).", "r²SCAN+SOC single point with density of states (20 atoms, 54 k-points, 432-point k-mesh for the density of states): 40 min on 32 vCPUs (AMD EPYC).", "Together these used 37 vCPU-hours."]}}